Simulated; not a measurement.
{"formula": "BiIn3S4", "space_group": "Cc", "property": "point defect", "of": {"defect": "N on S's site", "site": ["S", "4a", 0.3701, 0.2204, 0.0705]}, "method": {"name": "r²SCAN+rVV10 supercell at one k-point, searched from several starting structures in PBEsol, corrected for its size, and set against HSE06's band edges", "program": "VASP 6.6.1, with our DFT code for the band edges and the permittivity, and pydefect 0.10.1 for the correction", "known_error": "Twenty-four acceptors' levels were 0.26 eV from measured ones on average, and mostly too deep; formation energies were 0.5 eV off for Schottky and Frenkel pairs, nearly all in halides, and a like calculation of neutral oxygen vacancies was 0.8 eV off."}, "notes": ["Only the nearest neighbours are listed, so longer bonds may be left out.", "The remaining notes are on the crystal's structure and ground state.", "With spin–orbit coupling a gap in r²SCAN+rVV10 is usually too narrow, so it needn't be nearer the real one than the gap without."], "caution": "Some of these results are doubtful; see the notes after them.", "structure": {"cell": {"a": 13.401, "b": 7.148, "c": 8.696, "beta": 102.54}, "sites": [["Bi", "4a", 0, 0.0901, 0], ["In", "4a", 0.0297, 0.3911, 0.7802], ["In", "4a", 0.278, 0.0822, 0.6333], ["In", "4a", 0.3022, 0.3843, 0.287], ["S", "4a", 0.1734, 0.3974, 0.6315], ["S", "4a", 0.1995, 0.0974, 0.3321], ["S", "4a", 0.3701, 0.2204, 0.0705], ["S", "4a", 0.453, 0.2276, 0.7365]], "relaxed_in": "r²SCAN+rVV10", "starting_structure": "a calculated one from the Alexandria database"}, "values": {"stable_charges": null, "transition_levels": null, "formation_energy_with_fermi_level_at_valence_band_top_eV": null, "formation_energy_with_fermi_level_in_mid_gap_eV": null}, "ground_state": {"method": "r²SCAN+rVV10", "program": "our DFT code", "energy_above_hull_meV_per_atom": 118, "magnetic_order": "none"}, "notes_on_the_results": {"notes": ["Charges from +1 to −1 were calculated, in a supercell of 48 atoms whose images lie 10.4 Å apart. There, at one mean-value k-point, away from Γ, VASP relaxed eleven defect structures with PBEsol, and then, with r²SCAN+rVV10, the best at each charge that the defect held. A relaxation stops, often at its first step in the second functional, once it is predicted to gain under 4 meV more in the first or 8 meV in the second, and that gain is counted. One that runs out of steps may have up to 50 meV left. The size correction (after Kumagai and Oba) uses a static permittivity of 15 to 21 by axis. Of three sites it is on the one that is lowest at a charge of −1, by 0.21 and 0.32 eV in PBEsol. Its other charges were started only there, and on another site its levels may differ. Of the four sites that S has, only three were calculated.", "The band edges are HSE06's, by our DFT code, 1.2 eV apart. Aligned by the mean electrostatic potential, HSE06's valence-band top lies 0.22 eV below r²SCAN+rVV10's, and its conduction-band bottom 0.09 eV above r²SCAN+rVV10's, whose gap is 0.89 eV with the supercell's settings. These values leave out spin–orbit coupling, which narrows the ground state's gap by 0.13 eV. Unless it is said below, a deep level stays put while those edges move, so its depth changes by that edge's shift.", "The defect's levels aren't settled, since at a charge of +1 the whole cell rearranged. Started from the same rearrangement, the perfect supercell gains nothing that matters in PBEsol, so the rearrangement is the defect's own, and reaches too far for this cell.", "The study goes on without counting those runs of the defect, so none of the numbers below is settled. As the Fermi level rises through the gap, the defect's charge goes from +1 to 0, then −1. (+1/0) lies 0.18 eV above the valence-band top and 1.02 eV below the conduction-band bottom. (0/−1) lies 0.84 eV above the valence-band top and 0.36 eV below the conduction-band bottom. A missing state could only deepen the acceptor level.", "At a charge of −1, it has 3 In at 2.22 to 2.26 Å and 1 Bi at 2.28 Å, where S had 3 In at 2.55 to 2.62 Å, and lies 0.5 Å off the site, and one Bi atom has moved 1.0 Å towards the defect's site. At a charge of 0, with one unpaired electron and 57% of the atoms' spin on one In and one S, it has 1 Bi at 2.19 Å and 3 In at 2.21 to 2.27 Å, where S had 3 In at 2.55 to 2.62 Å, and lies 0.6 Å off the site, and one Bi atom has moved 1.2 Å towards the defect's site. At a charge of +1, it has 3 In at 2.19 to 2.34 Å and 1 Bi at 2.31 Å, where S had 3 In at 2.55 to 2.62 Å, and lies 0.8 Å off the site, and 2 Bi atoms have moved 1.0 to 1.3 Å off their sites.", "Formation energy, not settled: 2.46 eV with the Fermi level in mid-gap (2.29 eV at the valence-band top and 2.11 eV at the conduction-band bottom), under the conditions of growth that favour the defect most, with chemical potentials, counted from the elements at 0 K, of −1.03 eV for N and −1.04 eV for S, in equilibrium with N₂ gas at 1000 K and 1 bar, solid In₂S₃ from the Materials Project and solid InS from the Materials Project. These energies put the crystal 118 meV per atom above its competing phases of other formulas, so it is taken as level with them, which narrows the chemical potentials' range or fixes them.", "At a charge of −1 the defect can capture a hole from the valence-band top, which frees 0.84 eV. Its luminescence isn't settled, since with the atoms held the charge of 0 didn't stay on the defect, so these numbers are only for information. The atoms then move, by 7.1 amu^½ Å in mass-weighted distance, and give 0.49 eV to phonons, so the emission peaks at 0.36 eV. Of that relaxation, 0.04 eV is the correction for the cell's size, mostly for the ions' polarisation beyond it. The motion and its forces are only those within the cell. By the forces that set off that motion, the phonons' mean energy is 16 meV, and so the Huang–Rhys factor is 31. That makes the band 0.21 eV wide at half its height in the cold, and 0.38 eV at 300 K. The two states' parabolas cross 0.07 eV up, which is the classical barrier to capture without light. Any error in HSE06's gap passes into these energies.", "At a charge of +1 at least one starting structure didn't settle, or rearranged the whole cell, and is left out.", "These further numbers aren't settled. Another state at a charge of +1 isn't counted, since the whole cell rearranged. If it is counted, then by r²SCAN+rVV10's own states, at +1, 0 and −1, (+1/−1) lies 0.17 eV below the conduction-band bottom. The formation energy in mid-gap is then 1.85 eV, under the conditions of growth that favour the defect most.", "The remaining notes are on the crystal's structure and ground state.", "Spin–orbit coupling narrows the gap in r²SCAN+rVV10 little, if at all. In our tests on such compounds of Pb, Bi or Po, that gap was typically 20 to 30% narrower than HSE06's, which may itself be too wide."]}, "run_times": {"this_property": ["Our DFT code, r²SCAN single point, 2 runs (16 atoms): 21 s (30 k-points) and 37 s (120 k-points) on 4 vCPUs (Intel Xeon).", "Our DFT code, r²SCAN single point with band energies, 3 runs (16 atoms): from 15 s (48 k-points, bands at 4 k-points) to 47 s (72 k-points, bands at 22 k-points) on 4 vCPUs, summing to 1.8 min.", "Our DFT code, HSE06 single point with band energies (16 atoms, 36 k-points, bands at 1 k-point): 1.9 min on 16 vCPUs (AMD EPYC).", "Our DFT code, r²SCAN DFPT Γ-point phonons, permittivity and Born charges with their ground state (16 atoms, 72 k-points, 180-point k-mesh for the density and further k-points of its own for the field's response): 5.4 min on 16 vCPUs (Intel Xeon).", "pydefect, finite-size charge corrections, 20 runs: 2 to 3 s each on 4 vCPUs, summing to 41 s.", "Its runs, timed or not, include those on the perfect crystal, and any on an element, but not those behind its hull of competing phases."]}}